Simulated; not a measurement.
{"formula": "Cs2CeIn2As4", "space_group": "C2/m", "property": "refractive index and optical absorption", "method": {"name": "r²SCAN+rVV10 by independent particles, moved to HSE06's gap, without excitons, local fields, phonons or spin–orbit coupling", "program": "dft", "known_error": "In our tests on 54 crystals with direct gaps over 1.2 eV, it missed the refractive index measured below the gap by 3% on average, while Abbe numbers were about a quarter too high, and absorption near the edge was often only half the measured."}, "notes": ["r²SCAN+rVV10 misplaces the f levels of Ce, so the transitions from or to them are unreliable.", "The onsets share the error of HSE06's gap. In our three tests on gaps that end in an empty f level, HSE06 without spin–orbit coupling lay 0 to 1.1 eV above the measured optical gap.", "The remaining notes are on the crystal's structure and ground state.", "r²SCAN leaves the 4f electron of trivalent Ce at the Fermi level, which can make an insulator a metal. A partly filled 4f shell has several states in r²SCAN, and a calculation can end in one that is up to 0.1 eV per atom above the lowest."], "caution": "Some of these results are doubtful; see the notes after them.", "values": {"refractive_index_at_long_wavelengths": 3.01, "electronic_permittivity": 9.09, "refractive_index_at_589_nm": 3.48, "refractive_index_at_589_nm_by_polarisation": {"nearly perpendicular to the ab plane": 3.07, "along b": 3.52, "at 3° from a": 3.82}, "birefringence_at_long_wavelengths": 0.452, "birefringence_at_589_nm": 0.744, "abbe_number": null, "onset_of_direct_absorption_at_1_per_μm_eV": 1.42, "onset_above_band_gap_eV": 0.25, "onset_of_direct_absorption_at_10_per_μm_eV": 1.8, "direct_absorption_at_589_nm_per_μm": 15, "efficiency_of_an_ideal_solar_cell_0.5_μm_thick_by_direct_absorption_percent": 25.4}, "structure": {"cell": {"a": 16.13, "b": 4.332, "c": 8.568, "beta": 107.11}, "sites": [["Cs", "4i", 0.1298, 0, 0.553], ["Ce", "2a", 0, 0, 0], ["In", "4i", 0.3328, 0, 0.0296], ["As", "4i", 0.1989, 0, 0.1681], ["As", "4i", 0.4907, 0, 0.2242]], "relaxed_in": "r²SCAN+rVV10", "starting_structure": "a calculated one from the Alexandria database"}, "ground_state": {"method": "r²SCAN+rVV10", "program": "dft", "energy_above_hull_meV_per_atom": 5, "magnetic_order": "none"}, "notes_on_the_results": {"notes": ["Every transition is moved up by 0.61 eV, which makes the least direct gap 1.30 eV, as in HSE06. The band gap in HSE06 is 1.17 eV, and without phonons nothing is absorbed between the two.", "The transition across r²SCAN+rVV10's least direct gap, at Γ, is forbidden or nearly so: its Kane energy 2|p|²/m is under 0.01 eV. The first transition at that point whose mean Kane energy is 1 eV or more lies 0.98 eV higher.", "Some polarisation reaches 1 per μm at 1.39 eV, and at 1.59 eV all of them do, a spread of 0.20 eV. The first polarisation lies along b and the last perpendicular to the ab plane, 90° apart.", "Up to 8 eV, the mean ε₂, smoothed by 0.1 eV, has peaks of 6.9 at 2.3 eV, 11 at 4.4 eV and 10 at 5.3 eV.", "Light of 589 nm lies above the direct gap, so the index there is the real part of a complex one, which we haven't tested and which can change fast with the wavelength. The mean index doesn't rise from 656 nm to 486, where it is 3.64 and 3.34, so it has no Abbe number.", "Sunlight (AM1.5G) offers 41.4 mA/cm² above the band gap of 1.17 eV, of which a film 500 nm thick on a mirror, with no reflection at its front, absorbs 31.7 by direct transitions. With only the radiative loss of a perfect absorber with that gap, a film's efficiency would be 25.4%.", "Spin–orbit coupling, which is left out, narrows the band gap by 0.06 eV, and may move the onsets by as much.", "The remaining notes are on the crystal's structure and ground state.", "At its size, the gap in r²SCAN+rVV10 is typically 20 to 40% too narrow, by our tests, and can be under half the real one.", "Its Ce comes out tetravalent, with no moment, which is doubtful in a compound without N, O, F or Cl: in our tests Ce was trivalent in all 30 such compounds that had a gap and a measured structure, though most of their formulas ask for that. So the real crystal, if it exists, may have moments on Ce, and then a narrower gap or none, whatever the method's usual error."]}, "run_times": {"this_property": ["HSE06 single point with band energies (9 atoms, 80 k-points, bands at 7 k-points): 6.6 min on 16 vCPUs (Intel Xeon).", "r²SCAN+rVV10 single point with independent-particle optics (9 atoms, 108 k-points, 120 bands, k·p interpolation between the k-points): 94 s on 4 vCPUs (Intel Xeon).", "r²SCAN+rVV10 single point with independent-particle optics (9 atoms, 108 k-points, 1 k-point for the optics, 28 empty bands): 37 s on 4 vCPUs (AMD EPYC).", "Together these used 1.9 vCPU-hours."]}}